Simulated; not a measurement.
{"fragment": "SiCl2I", "formula": "SiCl2I", "face": "hexagonal MoSi₂(10-11)", "about": "Part of a network of reactions for the thermal atomic layer deposition of MoSi2 on itself. The slab was cut from the crystal at rev-vdW-DF2's lattice (a = 4.612, c = 6.600 Å), and is 6.8 Å thick, with its lowest 45% of atoms held and Si outermost. In rev-vdW-DF2 it had the lowest surface energy, by only 0.7%, of 24 endings of 6 low-index faces that aren't polar, each in its smallest cell, at chemical potentials midway between those of the film's equilibria with its two neighbouring solids. In rev-vdW-DF2's tests of this slab with Cl, CO and an adatom, a finer k-mesh than the energies' moved an energy of adsorption by up to 0.02 eV (1.5%), a wider cell (where the site was the same) by 0.02 eV (1.3%), and more held layers by 0.03 eV (2.0%), where the percentages are of those energies' mean size. The solid MoSi2 of a cycle's reactions is the usual form, against which this one's static energy is +0.028 eV an atom in rev-vdW-DF2. The film is taken to be this form of the crystal, though it may grow in another, or be amorphous.", "method": "Plane-wave PAW DFT. rev-vdW-DF2 made the structures and vibrations, from starts that learned potentials proposed, and r²SCAN+rVV10, optB88-vdW and RPBE are single points on those structures. optB88-vdW is close kin to rev-vdW-DF2, so their agreement shows little, and RPBE has no dispersion, so it binds large fragments too weakly. A star marks what is adsorbed. Each fragment is alone in its cell on a clean face, where a film that grows is crowded and rough. Energies are electronic, with no zero-point energy unless they say so. The slab is Mo18Si42, with its lowest 27 atoms held, in a cell of 1.07 nm² by 22.5 Å, with a dipole correction. Its k-mesh is 2×2 shifted for structures and 3×3 for energies, which are extrapolated from a Gaussian smearing of 0.2 eV. Each energy had a search for lower electronic states. rev-vdW-DF2's also tested for a magnet, and the other methods have spin only where it found one. Free molecules and solids were relaxed in rev-vdW-DF2 too, in cells and meshes of their own, and each method has one cutoff for them and the slab. Atoms count as bonded within 1.22 times the sum of their covalent radii plus 0.1 Å, and hollows of different stacking aren't told apart. Wavenumbers are with the slab held still, so by the reduced mass the stretch of a bond to one of its atoms is too low, by up to about half where that atom is much the lighter.", "search": "The learned potential PET-MAD relaxed 112 starts, which were made by docking it at random sites. It then tried 64 changes to the lowest. Another learned potential relaxed 144 more starts. DFT relaxed 3 of the proposed structures.", "known_errors": ["Against 9 binding energies of H, O and small molecules on Ru, Rh and Ir, derived from measurements, the mean absolute error was 0.33 eV (29% of the mean size) in rev-vdW-DF2, 0.49 (43%) in r²SCAN+rVV10, 0.33 (29%) in optB88-vdW and 0.29 (25%) in RPBE. In rev-vdW-DF2, all of them were too strong. RPBE's error is mostly that of NH₃ and two alkanes, which it binds too weakly or not at all. In rev-vdW-DF2, 7 differences between them of over 0.2 eV (0.61 on average) were 25% off, and 100% had the right sign. So rev-vdW-DF2 missed our pass mark (0.2 eV and 25%, with differences under 50% off and 85% right in sign). Trends between faces are barely tested. No measured case had a halogen, a precursor or a large ligand, or was on Mo or a compound.", "A random 75 early fragments were searched again, about three times as hard and from another seed. In rev-vdW-DF2 that found a state over 0.1 eV lower (3% of a mean formation energy) in 6 of them, by at most 0.8 eV. The larger ones among them had had about 50 to 65 starts on PET-MAD, where later ones have 112."], "first_starts_that_became_something_else_on_PET-MAD": {"SiCl2* + I*": 18, "SiClI* + Cl*": 13, "SiCl* + Cl* + I*": 4, "SiI* + 2 Cl*": 1}, "formation_energy_eV": {"reaction": "2 HCl(g) + SiH4(g) + HI(g) → SiCl2I* + 3.5 H2(g)", "rev-vdW-DF2": -3.33, "r²SCAN+rVV10": -3.5, "optB88-vdW": -3.41, "RPBE": -1.91, "range": "1.59 eV, 52% of their mean size (0.17 eV without RPBE)", "signs": "agree"}, "in_rev-vdW-DF2": {"bonded": "Si to 1 Si; I to 1 Mo and 1 Si", "bonds_to_the_slab_Å": {"Si2–Si(s)": [2.35], "I4–Si(s)": [2.9], "I4–Mo(s)": [2.92]}, "own_bonds_Å": {"Cl1–Si2": 2.07, "Si2–Cl3": 2.07, "Si2–I4": 2.67}, "bader_charge_e": -0.34, "bader_charges_e": {"Cl1": -0.72, "Si2": 1.41, "Cl3": -0.73, "I4": -0.3}, "work_function_eV": {"clean": 5.07, "with_it": 4.83}, "d_band_centre_of_the_bonded_atoms_when_clean_eV": -0.1, "largest_move_of_a_slab_atom_Å": 1.09, "wavenumbers_cm-1": "43 50 60 80 87 101 121 124 210 287 501 518", "structure_Å": "Cl1 0.00 0.00 3.00; Si2 1.51 0.51 1.68; Cl3 3.27 0.22 2.73; I4 1.34 3.17 1.54; Si(s) 1.22 -0.17 -0.55; Mo(s) 2.00 3.99 -1.18; Si(s) -1.14 2.36 0.25"}, "doubts": ["Some of these results are doubtful; see the notes after them."], "notes_on_the_results": {"doubts": ["It moves an atom of the slab by 1.09 Å, so it doesn't simply lie on the face as that was cut.", "In DFT 2 of its 3 starts didn't stay whole, and the lowest of those became SiClI* + Cl*, so this minimum may be a high and short-lived one, whose energy is no guide to how strongly the face binds it."]}, "run_times": ["a search for a fragment's poses with the learned potential PET-MAD (64 atoms): 500 s on 16 vCPUs (Intel Xeon).", "relaxations with a learned potential, and not DFT (64 atoms): 29 s on one shared H100.", "rev-vdW-DF2 relaxation of a slab, 4 runs (60 to 64 atoms): 35 to 128 s each on 16 vCPUs (AMD EPYC, Intel Xeon).", "rev-vdW-DF2 single point on a slab, with a search for lower electronic states, 3 runs (60 to 64 atoms): 17 to 202 s each on 16 vCPUs (AMD EPYC).", "r²SCAN+rVV10 single point on a slab, with a search for lower electronic states, 2 runs (60 to 64 atoms): 61 to 176 s each on 16 vCPUs (AMD EPYC).", "optB88-vdW single point on a slab, with a search for lower electronic states, 2 runs (60 to 64 atoms): 37 to 101 s each on 16 vCPUs (AMD EPYC, Intel Xeon).", "RPBE single point on a slab, with a search for lower electronic states, 2 runs (60 to 64 atoms): 34 to 36 s each on 16 vCPUs (Intel Xeon).", "rev-vdW-DF2 force constants of an adsorbate by finite differences in the DFT code (64 atoms): 167 s on 16 vCPUs (AMD EPYC)."]}